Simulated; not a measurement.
{"formula": "Zn2SnSiN4", "space_group": "Pmn2_1", "property": "relaxed structure and formation energy", "method": {"name": "r²SCAN", "program": "dft", "known_error": "On compounds other than oxides and halides in our tests, it missed measured formation enthalpies by 0.06 eV per atom and volumes by 1.6% on average. Its competing phases and elements may have used any of our builds. Put on one zero, their energies agreed within 0.13 meV per atom in nine of ten, but about one magnetic run in fifty ended in another state."}, "notes": ["A learned potential took the relaxation's first steps, and DFT finished it. No distortion of lower symmetry was looked for, except any that an order of spins or orbitals brings, so the crystal may be unstable against one.", "The values with spin–orbit coupling rest on a further run, with no atom moved. All the others leave it out.", "The hull is built from a list of measured and predicted phases of these elements, in the same method. Most of those were relaxed by a learned potential and then loosely by DFT, which in a few left the potential's cell as it was.", "A label such as N1 counts that element's sites, in the structure's order.", "The formation energy is relative to hcp Zn, grey Sn, diamond Si and N₂ molecules.", "Our list of phases has no other structure of this formula, so none was compared.", "The gap in r²SCAN is typically 20 to 30% too narrow, by our tests."], "structure": {"cell": {"a": 6.348, "b": 5.623, "c": 5.256}, "sites": [["Zn", "4b", 0.2486, 0.1654, 0], ["Sn", "2a", 0, 0.347, 0.5001], ["Si", "2a", 0, 0.6733, 0.0013], ["N", "2a", 0, 0.3771, 0.8934], ["N", "2a", 0, 0.6765, 0.3331], ["N", "4b", 0.2246, 0.8224, 0.8881]], "relaxed_in": "r²SCAN", "before_relaxation": {"source": "a calculated one from the Alexandria database", "space_group": "Pmn2_1", "cell": {"a": 6.407, "b": 5.685, "c": 5.316}, "sites": [["Zn", "4b", 0.2485, 0.1659, 0], ["Sn", "2a", 0, 0.3478, 0.5], ["Si", "2a", 0, 0.673, 0.0008], ["N", "2a", 0, 0.3781, 0.8928], ["N", "2a", 0, 0.6763, 0.3316], ["N", "4b", 0.2241, 0.8225, 0.8882]]}}, "values": {"formation_energy_eV_per_atom": -0.507, "energy_above_hull_meV_per_atom": 21, "cohesive_energy_eV_per_atom": 4.26, "band_gap_eV": 1.6, "gap_is_direct": true, "least_direct_gap_eV": 1.6, "density_g_per_cm3": 5.9, "volume_Å3_per_atom": 11.73, "magnetic_order": "none", "formation_energy_with_spin_orbit_eV_per_atom": -0.505, "band_gap_with_spin_orbit_eV": 1.6, "least_direct_gap_with_spin_orbit_eV": 1.6, "dimensions_of_bonding": 3, "is_polar": true, "nearest_neighbours_Å": {"Si–N": 1.74, "Zn–N": 2.02, "Sn–N": 2.05}, "neighbours": {"Zn": "4 N (1 at 2.02, 1 at 2.03 and 2 at 2.05 Å) [ZnN₄ tetrahedron, angles 103 to 115°]", "Sn": "4 N (1 at 2.05, 1 at 2.07 and 2 at 2.08 Å) [SnN₄ tetrahedron, angles 107 to 115°]", "Si": "4 N (1 at 1.74 and 3 at 1.76 Å) [SiN₄ tetrahedron]", "N1": "1 Si at 1.76 Å, 2 Zn at 2.05 Å and 1 Sn at 2.07 Å", "N2": "1 Si at 1.74 Å, 2 Zn at 2.03 Å and 1 Sn at 2.05 Å", "N3": "1 Si at 1.76 Å, 2 Zn at 2.02 and 2.05 Å and 1 Sn at 2.08 Å"}, "shortest_distances_of_other_pairs_Å": {"Zn–Zn": 3.16, "Zn–Sn": 3.17, "Sn–Si": 3.18, "Zn–Si": 3.19}, "lowest_mixture_of_other_formulas": [{"formula": "ZnSiN2", "space_group": "Pna2_1", "share_of_atoms": 0.5, "formation_energy_eV_per_atom": -0.967, "structure_is_from": "the Materials Project"}, {"formula": "ZnSnN2", "space_group": "Pna2_1", "share_of_atoms": 0.5, "formation_energy_eV_per_atom": -0.089, "structure_is_from": "the Materials Project"}], "energy_above_that_mixture_meV_per_atom": 21}, "notes_on_the_results": {"notes": ["Through its 4 N, Zn shares corners with 4 Zn (Zn–N–Zn 100 to 105°), 4 Sn and 4 Si. Through its 4 N, Sn shares corners with 8 Zn and 4 Si. Through its 4 N, Si shares corners with 8 Zn and 4 Sn.", "No moments survive from a start with parallel spins.", "The band gap is direct, at Γ."]}, "run_times": {"relaxation_and_ground_state": ["The learned potential PET-MAD, first guess at the structure, which DFT may not use (16 atoms): 13 s on 4 vCPUs (Intel Xeon).", "r²SCAN single point, 3 runs (16 atoms): from 9 s (36 k-points) to 31 s (48 k-points, spin-polarised) on 4 vCPUs, summing to 56 s.", "r²SCAN relaxation (16 atoms, 48 k-points, 5 steps): 21 s on 4 vCPUs (Intel Xeon 6975P-C).", "r²SCAN single point with band energies (16 atoms, 48 k-points, bands at 93 k-points): 7 s on 16 vCPUs (AMD EPYC).", "r²SCAN single point with band energies (16 atoms, 48 k-points, bands at 4 k-points): 12 s on 4 vCPUs (AMD EPYC).", "r²SCAN+SOC single point with band energies (16 atoms, 36 k-points, bands at 13 k-points): 10 s on 16 vCPUs (AMD EPYC).", "Together these used 11 vCPU-minutes."]}}